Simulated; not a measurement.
{"formula": "Ga3AlAs4", "space_group": "P-43m", "property": "a dopant's or impurity's charge states, levels and formation energy", "of": {"defect": "interstitial Fe"}, "series": ["Guests between the atoms in Ga3AlAs4 (P-43m)", "Fe between the atoms in different crystals"], "results": {"r²SCAN": {"method": {"name": "r²SCAN supercell at one k-point, searched from several starting structures in PBEsol, corrected for its size, and set against HSE06's band edges, with the energies of the states that are stable or nearly so from a larger supercell of 96 atoms at four k-points", "program": "VASP 6.6.1 for the supercells and the alignment of the band edges, and our DFT code for the host's permittivities, gap in HSE06 and competing phases, with our own scripts for the search, the relaxations and the size correction", "known_error": "As it's run here, against 10 measured levels of interstitials (all in Si or Ge), this method was 0.08 eV off on average, or 7% of the gap (18% at worst), where guessing mid-gap is 27% off. Any that it didn't find in the gap (2) count as at its edge. That passed our mark. The tests of the method as it's run here weren't blind: the calculation, and our rules for which values count, were refined after results on those cases had been seen, though nothing was fitted to them. Formation energies were checked only for 8 interstitial 3d metals in Si, and were 0.43 eV (16%) from measured ones on average, and mostly too low.", "formation_energies": "They are VASP's, all lowered by 0.01 eV, which is our DFT code's difference from it on single points at a charge of +1, each with its own elements. That is because VASP's PAW files here are lighter."}, "values": {"host_band_gap_in_HSE06_eV": 1.67, "stable_charges": [2, 1, 0], "transition_levels": [{"charges": "+2/+1", "above_valence_band_eV": 0.13, "below_conduction_band_eV": 1.54}, {"charges": "+1/0", "above_valence_band_eV": 1.09, "below_conduction_band_eV": 0.58}], "formation_energy_with_fermi_level_at_valence_band_top_eV": {"+2": 1.39, "+1": 1.52, "0": 2.61, "-1": 4.87}, "formation_energy_with_fermi_level_in_mid_gap_eV": 2.36, "growth_for_these_energies": {"favours_the_defect": "most", "chemical_potentials_from_elements_at_0_K_eV": {"Fe": 0.0}, "in_equilibrium_with": ["elemental Fe"]}, "unpaired_electrons": {"+2": 4, "+1": 3, "0": 2}, "capture_of_a_carrier": {"check_of_the_relaxation_energy": {"method": "r²SCAN in VASP, on its own structures, corrected for each cell's size", "in_the_first_supercell_at_one_k_point_eV": 0.17, "in_96_atoms_with_four_k_points_eV": 0.18}, "charge_before": 0, "captures": "hole", "zero_phonon_line_eV": 1.09, "relaxation_energy_eV": 0.17, "mean_phonon_energy_meV": 26, "huang_rhys_factor": 6.6, "classical_barrier_to_nonradiative_capture_eV": 1.24, "emission_peak_if_radiative_eV": 0.92, "emission_width_at_300_K_eV": 0.23}, "further_charges_may_be_stable": true}, "bader_charges": {"method": "Bader's partition of r²SCAN's density in our DFT code, on VASP's structures and spins, in units of e. They are usually much smaller than formal charges.", "by_the_cell's_charge": {"+2": {"guest": 0.77, "nearest_neighbours": [{"element": "Ga", "count": 6, "mean_charge": 0.75, "in_the_perfect_crystal": 0.77}, {"element": "As", "count": 4, "mean_charge": -1.07, "in_the_perfect_crystal": -1.1}]}, "+1": {"guest": 0.47, "nearest_neighbours": [{"element": "Ga", "count": 3, "mean_charge": 0.69, "in_the_perfect_crystal": 0.77}, {"element": "Al", "count": 1, "mean_charge": 2.08, "in_the_perfect_crystal": 2.1}, {"element": "As", "count": 6, "mean_charge": -1.09, "in_the_perfect_crystal": -1.1}]}, "0": {"guest": 0.22, "nearest_neighbours": [{"element": "Ga", "count": 3, "mean_charge": 0.68, "in_the_perfect_crystal": 0.77}, {"element": "Al", "count": 1, "mean_charge": 2.09, "in_the_perfect_crystal": 2.1}, {"element": "As", "count": 6, "mean_charge": -1.1, "in_the_perfect_crystal": -1.1}]}}}, "second_code": {"method": "Our DFT code repeated the stable states in r²SCAN as single points on VASP's structures and spins, with its own PAW files and its own energies of the elements. It then searched each for a lower electronic state, with the spin free and the atoms held. The structures, the band edges, any change in a larger supercell and any hydrogen-like estimate are taken from the first calculation, so those aren't checked.", "levels_above_valence_band": {"(+2/+1)": {"VASP_eV": 0.13, "dft_eV": 0.15, "difference_as_percent_of_the_gap": 1.2}, "(+1/0)": {"VASP_eV": 1.09, "dft_eV": 1.11, "difference_as_percent_of_the_gap": 1.1}}, "formation_energy_from_the_elements_in_mid_gap": {"VASP_eV": 2.37, "dft_eV": 2.36, "difference_as_percent": -0.3}, "search_by_charge": {"+2": "It found no state more than 0.05 eV lower.", "+1": "It found no state more than 0.05 eV lower.", "0": "It found no state more than 0.05 eV lower."}}}, "HSE06": {"method": {"name": "HSE06 supercell at one k-point, with the atoms relaxed from where r²SCAN left them after a search in PBEsol, and corrected for its size, with r²SCAN's changes of energy in a larger supercell of 96 atoms at four k-points", "program": "Our DFT code, after the semilocal runs in VASP 6.6.1, with our own scripts for the search, the relaxations and the size correction", "known_error": "As it's run here, against 9 measured levels of interstitials (all in Si or Ge), this method was 0.13 eV off on average, or 12% of the gap (28% at worst), where guessing mid-gap is 26% off. Any that it didn't find in the gap (2) count as at its edge. That missed our pass mark, since it lacked over a fifth of the levels. It gave no value for 1 more. The tests of the method as it's run here weren't blind: the calculation, and our rules for which values count, were refined after results on those cases had been seen, though nothing was fitted to them."}, "values": {"host_band_gap_eV": 1.67, "stable_charges": [2, 1, 0], "transition_levels": [{"charges": "+2/+1", "above_valence_band_eV": 0.24, "below_conduction_band_eV": 1.44}, {"charges": "+1/0", "above_valence_band_eV": 1.59, "below_conduction_band_eV": 0.08}], "capture_of_a_carrier": {"check_of_the_relaxation_energy": {"method": "r²SCAN in VASP, on its own structures, corrected for each cell's size", "in_the_first_supercell_at_one_k_point_eV": 0.31}, "charge_before": 2, "captures": "electron", "zero_phonon_line_eV": 1.44, "relaxation_energy_eV": 0.31, "mean_phonon_energy_meV": null, "huang_rhys_factor": null, "classical_barrier_to_nonradiative_capture_eV": null, "emission_peak_if_radiative_eV": 1.13, "emission_width_at_300_K_eV": null}}}, "DD-RSH-CAM": {"method": {"name": "DD-RSH-CAM supercell at one k-point, with the atoms relaxed from where r²SCAN left them after a search in PBEsol, and also from where the other hybrid did, and corrected for its size, with r²SCAN's changes of energy in a larger supercell of 96 atoms at four k-points", "program": "Our DFT code, after the semilocal runs in VASP 6.6.1, with our own scripts for the search, the relaxations and the size correction", "known_error": "As it's run here, against 9 measured levels of interstitials (all in Si or Ge), this method was 0.23 eV off on average, or 20% of the gap (54% at worst), and mostly too high, where guessing mid-gap is 26% off. Any that it didn't find in the gap (2) count as at its edge. That missed our pass mark, since it lacked over a fifth of the levels. It gave no value for 1 more. The tests of the method as it's run here weren't blind: the calculation, and our rules for which values count, were refined after results on those cases had been seen, though nothing was fitted to them."}, "values": {"host_band_gap_eV": 1.89, "stable_charges": [2, 1, 0], "transition_levels": [{"charges": "+2/+1", "above_valence_band_eV": 0.94, "below_conduction_band_eV": 0.95}, {"charges": "+1/0", "above_valence_band_eV": 1.79, "below_conduction_band_eV": 0.1, "doubt": "One of its states may have a widely spread carrier, so it is less sure"}], "capture_of_a_carrier": {"check_of_the_relaxation_energy": {"method": "r²SCAN in VASP, on its own structures, corrected for each cell's size", "in_the_first_supercell_at_one_k_point_eV": 0.31}, "charge_before": 2, "captures": "electron", "zero_phonon_line_eV": 0.95, "relaxation_energy_eV": 0.33, "mean_phonon_energy_meV": null, "huang_rhys_factor": null, "classical_barrier_to_nonradiative_capture_eV": null, "emission_peak_if_radiative_eV": 0.62, "emission_width_at_300_K_eV": null}}}}, "formation_energy_from_the_elements_in_mid_gap": {"about": "The guest comes from its element at 0 K, and any atom that it replaces returns to its own, so no compound limits their chemical potentials. The Fermi level is in the middle of HSE06's gap, and each method has its own lowest charge there. The elements have r²SCAN's structures and magnetic orders in each method, but for weak moments and moves worth under 0.05 eV, and any change that r²SCAN found in a larger supercell is added in each. Unless it's noted otherwise, the r²SCAN and rev-vdW-DF2 values are VASP's, shifted by our DFT code's difference from it on single points in r²SCAN. The HSE06 value comes from the same code and supercells as its levels, with no dispersion forces. The rev-vdW-DF2 value comes from single points in VASP on r²SCAN's structures and spins, at each charge within 0.5 eV of the lowest in r²SCAN. HSE06's and rev-vdW-DF2's formation energies haven't been checked against measurements. HSE06's value rests on elemental Fe, and a hybrid is poorly suited to a magnetic metal.", "r²SCAN": {"program": "VASP, shifted towards our DFT code", "charge": 1, "energy_eV": 2.36}, "HSE06": {"program": "our DFT code", "charge": 1, "energy_eV": 1.75, "by_charge_with_fermi_level_at_valence_band_top_eV": {"+2": 0.67, "+1": 0.91, "0": 2.5}}, "rev-vdW-DF2": {"program": "VASP, shifted towards our DFT code", "charge": 1, "energy_eV": 2.54}, "agreement": {"on_the_sign": "they agree", "spread_eV": 0.79, "spread_as_percent_of_the_mean_size": 36}}, "explaining_quantities": {"about": "These are for the first supercell, and the charges that came out stable, except those whose energy is only an estimate. Each functional relaxes from the last one's structure, and stops once it's predicted to gain under 8 meV more (16 in r²SCAN, after its first step), so distances may be a few hundredths of an Å off its own minimum, or still the last one's. One k-point can split bonds that should be equal, by as much as 6% for a soft centre in a narrow gap, and so a splitting of that size doesn't show a real distortion. A guest's move off its site may be false too. Orbitals are Kohn–Sham ones at the supercell's one k-point, which misses the band edges, and count from that functional's own valence-band top with no correction for the cell's charge, so they aren't transition levels. The nearest atoms needn't all be bonded.", "host_band_edges_on_r²SCAN's_structure_with_the_mean_potentials_aligned": {"r²SCAN": {"valence_band_top_eV": 0.0, "conduction_band_bottom_eV": 1.28}, "HSE06": {"valence_band_top_eV": -0.18, "conduction_band_bottom_eV": 1.49}}, "host_static_permittivity_in_r²SCAN_principal_values": [12.6, 12.6, 12.6], "r²SCAN": {"moments_and_shares": "within VASP's atomic spheres", "by_charge": {"+2": {"nearest_atoms_Å": {"As": [2.48, 2.48, 2.49, 2.49], "Ga": [2.92, 2.92, 2.93, 2.94, 2.94, 2.94]}, "largest_move_of_a_host_atom_Å": 0.11, "the_cell's_moment_μB": 4, "moment_on_the_guest_μB": 3.21, "highest_filled_orbital": {"eV": -0.06, "percent_on_the_guest": 70}, "lowest_empty_orbital": {"eV": 0.51, "percent_on_the_guest": 80}}, "+1": {"nearest_atoms_Å": {"Ga": [2.55, 2.55, 2.59], "Al": [2.57], "As": [2.75, 2.79, 2.86, 2.86, 2.87, 2.89]}, "largest_move_of_a_host_atom_Å": 0.17, "the_cell's_moment_μB": 3, "moment_on_the_guest_μB": 2.79, "highest_filled_orbital": {"eV": 0.14, "percent_on_the_guest": 77}, "lowest_empty_orbital": {"eV": 1.29, "percent_on_the_guest": 74}}, "0": {"nearest_atoms_Å": {"Ga": [2.49, 2.49, 2.49], "Al": [2.51], "As": [2.85, 2.85, 2.85, 2.86, 2.86, 2.87]}, "largest_move_of_a_host_atom_Å": 0.05, "the_cell's_moment_μB": 2, "moment_on_the_guest_μB": 2.22, "highest_filled_orbital": {"eV": 0.83, "percent_on_the_guest": 78}, "lowest_empty_orbital": {"eV": 1.81, "percent_on_the_guest": 17}}}}, "HSE06": {"moments_and_shares": "Hirshfeld's and Voronoi's, in our DFT code", "by_charge": {"+2": {"nearest_atoms_Å": {"As": [2.49, 2.5, 2.51, 2.51], "Ga": [2.91, 2.93, 2.94, 2.94, 2.94, 2.95]}, "largest_move_of_a_host_atom_Å": 0.12, "the_cell's_moment_μB": 4, "moment_on_the_guest_μB": 3.38, "highest_filled_orbital": {"eV": -0.67, "percent_on_the_guest": 19}, "lowest_empty_orbital": {"eV": 1.4, "percent_on_the_guest": 54}}, "+1": {"nearest_atoms_Å": {"Ga": [2.56, 2.57, 2.61], "Al": [2.58], "As": [2.75, 2.79, 2.84, 2.85, 2.87, 2.89]}, "largest_move_of_a_host_atom_Å": 0.19, "the_cell's_moment_μB": 3, "moment_on_the_guest_μB": 2.8, "highest_filled_orbital": {"eV": -0.21, "percent_on_the_guest": 55}, "lowest_empty_orbital": {"eV": 2.05, "percent_on_the_guest": 10}}, "0": {"no_atom_moved_in_this_functional": true, "nearest_atoms_Å": {"Ga": [2.49, 2.49, 2.49], "Al": [2.51], "As": [2.85, 2.85, 2.85, 2.86, 2.86, 2.87]}, "largest_move_of_a_host_atom_Å": 0.05, "the_cell's_moment_μB": 2, "moment_on_the_guest_μB": 2.28, "highest_filled_orbital": {"eV": 0.87, "percent_on_the_guest": 56}, "lowest_empty_orbital": {"eV": 2.18, "percent_on_the_guest": 7}}}}, "DD-RSH-CAM": {"moments_and_shares": "Hirshfeld's and Voronoi's, in our DFT code", "by_charge": {"+2": {"nearest_atoms_Å": {"As": [2.52, 2.53, 2.53, 2.54], "Ga": [2.92, 2.94, 2.94, 2.95, 2.95, 2.96]}, "largest_move_of_a_host_atom_Å": 0.12, "the_cell's_moment_μB": 4, "moment_on_the_guest_μB": 3.63, "highest_filled_orbital": {"eV": -0.74, "percent_on_the_guest": 1}, "lowest_empty_orbital": {"eV": 1.91, "percent_on_the_guest": 17}}, "+1": {"nearest_atoms_Å": {"Ga": [2.58, 2.58, 2.62], "Al": [2.59], "As": [2.76, 2.79, 2.84, 2.85, 2.87, 2.88]}, "largest_move_of_a_host_atom_Å": 0.2, "the_cell's_moment_μB": 3, "moment_on_the_guest_μB": 2.97, "highest_filled_orbital": {"eV": -0.09, "percent_on_the_guest": 58}, "lowest_empty_orbital": {"eV": 2.1, "percent_on_the_guest": 9}}, "0": {"nearest_atoms_Å": {"Al": [2.57], "Ga": [2.58, 2.58, 2.64], "As": [2.79, 2.8, 2.82, 2.85, 2.85, 2.88]}, "largest_move_of_a_host_atom_Å": 0.2, "the_cell's_moment_μB": 4, "moment_on_the_guest_μB": 3.07, "highest_filled_orbital": {"eV": 1.7, "percent_on_the_guest": 9}, "lowest_empty_orbital": {"eV": 2.21, "percent_on_the_guest": 7}}}}}, "structure": {"host": {"relaxed_in": "r²SCAN", "relaxed_by": "our DFT code", "cell": {"a": 5.671}, "sites": [["Ga", "3c", 0, 0.5, 0.5], ["Al", "1a", 0, 0, 0], ["As", "4e", 0.2498, 0.2498, 0.2498]], "starting_structure": "an ordered model of a disordered alloy, made by putting other elements into a structure from the Materials Project or the Crystallography Open Database and relaxing it with the learned potential PET-OMat"}, "defect_in_r²SCAN": {"supercell_vectors_Å": [[-5.671, -5.671, 5.671], [-5.671, 5.671, 5.671], [-5.671, 0.0, -11.342]], "the_16_nearest_atoms_from_the_guest_by_charge_Å": {"+2": [["As", -1.43, -1.43, -1.43], ["As", -1.43, 1.44, 1.43], ["As", 1.45, -1.43, 1.44], ["As", 1.44, 1.44, -1.44], ["Ga", 0.01, -2.92, 0.0], ["Ga", 0.01, 0.0, 2.92], ["Ga", 0.0, 0.01, -2.93], ["Ga", 0.0, 2.94, -0.01], ["Ga", 2.94, 0.0, -0.01], ["Ga", -2.94, 0.01, 0.0], ["As", 1.44, 4.26, 1.43], ["As", 1.44, 1.44, 4.26], ["As", -1.43, 1.44, -4.27], ["As", -1.43, 4.27, -1.44], ["As", -4.27, 1.43, -1.44], ["As", 4.28, 1.43, 1.43]], "+1": [["Ga", 1.52, 1.49, 1.4], ["Ga", -1.43, 1.47, -1.52], ["Al", 1.48, -1.47, -1.5], ["Ga", -1.48, -1.56, 1.44], ["As", 0.03, -0.03, 2.75], ["As", -2.79, -0.03, -0.03], ["As", 0.02, -2.86, -0.04], ["As", 0.02, 2.86, -0.04], ["As", 2.87, -0.03, -0.04], ["As", 0.01, -0.04, -2.89], ["Ga", -1.38, 1.39, 4.19], ["Ga", -4.23, 1.41, 1.37], ["Al", 1.46, -1.45, 4.19], ["Ga", -1.41, 4.26, 1.38], ["Al", -4.22, -1.45, -1.47], ["Ga", 1.47, -4.27, 1.38]], "0": [["Ga", 1.44, 1.43, 1.44], ["Ga", -1.44, -1.45, 1.43], ["Ga", -1.44, 1.43, -1.45], ["Al", 1.44, -1.45, -1.45], ["As", 2.85, -0.02, -0.02], ["As", 0.01, -0.02, -2.85], ["As", 0.01, -2.85, -0.02], ["As", 0.0, -0.02, 2.86], ["As", 0.01, 2.86, -0.01], ["As", -2.87, -0.01, -0.01], ["Ga", -1.42, 1.42, 4.25], ["Ga", 4.25, -1.44, 1.41], ["Ga", -1.42, 4.25, 1.41], ["Al", 1.43, -1.44, 4.25], ["Ga", 1.42, 1.41, -4.26], ["Ga", -4.26, 1.42, 1.41]]}}}, "notes": {"on all the methods": ["Charges from +4 to −4 were calculated, in a supercell of 48 atoms whose images lie 9.8 Å apart. There, at one mean-value k-point, away from Γ, VASP relaxed 195 defect structures with PBEsol, and then, with r²SCAN, the best at each charge that the defect held. A relaxation stops, often at its first step in the second functional, once it is predicted to gain under 4 meV more in the first or 8 meV in the second (16 after its first step), and that gain is counted. One that runs out of steps may have up to 50 meV left. The size correction (after Kumagai and Oba) uses a static permittivity of 12.6. Of the structures in PBEsol, 108 began from random places, at charges of +3, +2, +1, 0 and −1, and four of these came to no usable end. An earlier best structure at each such charge was also relaxed further in PBEsol, towards a tolerance of 0.2 meV. Where PBEsol left other forms near the best there, the lowest few were relaxed in r²SCAN too. Last, twelve in PBEsol began from the best structure of a nearby charge. That stage found no clearly lower state that is counted. Since the first supercell's size can decide between close structures, two more of them, at charges of +2 and +1, were relaxed in r²SCAN in a larger one too. No clearly lower state came of that.", "Only its likeliest places and some random ones were calculated, so a lower one may have been missed.", "A guest that takes a host atom's site, and leaves that atom between the others, can count as this defect too, but the search often misses such forms. The values aren't compared with those of the two as separate defects, which may cost less.", "Only the nearest neighbours are listed, so longer bonds may be left out.", "Every value leaves out spin–orbit coupling, which in r²SCAN narrows the host's gap by 0.10 eV (8%).", "The host was relaxed with its symmetry kept. On a coarser k-mesh that both codes took, VASP's gap with the supercell's PAW files differs from our DFT code's in HSE06 by −0.017 eV (−1.0%), and in DD-RSH-CAM by −0.084 eV (−4.5%). The conduction-band bottom is set by our DFT code's gap, so depths below it from VASP's cells would change by as much against VASP's own.", "DD-RSH-CAM's share of exact exchange comes from the electronic permittivity in r²SCAN, and wasn't made self-consistent. Fitted to the screening in the random-phase approximation on r²SCAN's bands, its inverse range is 1.20 Å⁻¹.", "The search can still miss a lower structure. In 91 settled defects of a random sample, twelve further random starting structures at each charge that they held lowered the least energy at some Fermi level by over 0.1 eV in 11, in r²SCAN's first supercell. The median of those falls was 0.4 eV (17% of the gap), and the largest 1.9 eV. Counting unstable charges too, 27 of 424 states fell by over 0.1 eV. This record's search had one more round than was tested there, and how often that still misses a structure wasn't measured.", "To scale any error here, 0.1 eV is 6% of this crystal's gap in HSE06. The tests and other runs of ours that the methods' notes cite mostly used earlier builds of the programs."], "on r²SCAN": ["At a charge of −2, HSE06's search found another spin lower, by up to 0.54 eV. That may not have been run or counted in r²SCAN, so its energy there may be too high, and a level wrong or missing.", "Aligned by the mean electrostatic potential, HSE06's valence-band top lies 0.18 eV below r²SCAN's, and its conduction-band bottom 0.21 eV above r²SCAN's, whose gap is 1.28 eV with the supercell's settings. Unless it is said below, a deep level stays put while those edges move, so its depth changes by that edge's shift.", "With r²SCAN, VASP also relaxed the states that are stable or nearly so in a larger supercell, of 96 atoms whose images lie 13.9 Å apart, and corrected them likewise. That changed their energies by −0.04 eV at +2, +0.02 eV at +1 and 0.00 eV at 0. In that cell they and the perfect crystal were last relaxed with four k-points in place of one, which by itself changed their energies by up to 0.04 eV. The results include those changes, while the structures and the relaxation that follows a capture are the first cell's. Any other charge takes the change of the nearest one that was repeated. Counting from the valence-band top, the first cell alone gave (+2/+1) at 0.07 eV; (+1/0) at 1.11 eV.", "At a charge of +2, with four unpaired electrons and 89% of the atoms' spin on one Fe, it has 4 As at 2.49 Å and 6 Ga at 2.93 Å. At a charge of +1, with three unpaired electrons and 95% of the atoms' spin on one Fe, it has 3 Ga at 2.55 to 2.59 Å, 1 Al at 2.57 Å and 6 As at 2.75 to 2.89 Å. At a charge of 0, with two unpaired electrons and 94% of the atoms' spin on one Fe, it has 3 Ga at 2.49 Å, 1 Al at 2.51 Å and 6 As at 2.85 Å.", "At a charge of 0 the defect can capture a hole from the valence-band top, which frees 1.09 eV. The atoms then move, by 2.1 amu^½ Å in mass-weighted distance, and give 0.17 eV to phonons, so the emission peaks at 0.92 eV. Of that relaxation, 0.04 eV is the correction for the cell's size, mostly for the ions' polarisation beyond it. The motion and its forces are only those within the cell. By the forces that set off that motion, the phonons' mean energy is 26 meV, and so the Huang–Rhys factor is 6.6. That makes the band 0.16 eV wide at half its height in the cold, and 0.23 eV at 300 K. The two states' parabolas cross 1.2 eV up, which is the classical barrier to capture without light. Any error in HSE06's gap passes into these energies. Stiff modes rule the phonons' mean energy, so the Huang–Rhys factor is a lower bound. This isn't the light of a transition within Fe's own d or f shells, which wasn't calculated. In our tests of an earlier version of this method in GaN, emission peaks were 0.15 to 0.9 eV too low, or 4 to 26% of its gap.", "Where Fe has a partly filled d or f shell, its levels are less sure, since r²SCAN misplaces such a shell. That near the valence-band top, and at so high a charge, (+2/+1) may not lie in the gap at all, given the error of the correction for the cell's size.", "With the Fermi level at the valence-band top, the formation energy is 7.38 eV at a charge of −2, 9.23 eV at −3 and 13.09 eV at −4. By these runs those charges are never stable, and in a larger cell the defect may not keep them.", "No formation energy is given at a charge of +4, where the spin that lay lowest in PBEsol had some of its charge in a band, so that the one that was kept may be an excited state.", "At a charge of +3 and −1, where it isn't stable, the last carriers may be the band's own, which only so small a cell holds near the defect. The level (+2/+1) lies inside r²SCAN's own valence band, and would leave the gap if it moved with that edge to HSE06's.", "The chemical potentials rest on energies at 0 K in r²SCAN, by our DFT code, of the elements, the host and any competing phases, each relaxed within its symmetry and searched for lower magnetic states in small cells. Those phases were picked from lists of known and predicted crystals by earlier calculations and learned potentials' estimates, so one may have been missed. Unmeasured cells that seem to be only the host with a little of the guest weren't counted."], "on HSE06": ["Our DFT code then relaxed the perfect cell and ten of the defect's structures in HSE06, on the same lattice. The perfect cell's atoms hardly moved. The valence-band top and the gap of 1.67 eV are HSE06's by our DFT code for the crystal's own cell, whose atoms were relaxed likewise, but on a k-mesh and with its symmetry kept. That hardly changed the gap.", "At each structure's end our DFT code searched for a lower electronic state, with the net spin free. The atoms were held in that search, so it can miss a state that is lower only once they have moved. At a charge of −2 the state that counts is that search's, with two unpaired electrons, and lies 0.54 eV below the state with no net spin from which the search began, which is part of its gain on relaxing. At a charge of −4 the state that counts is that search's, with opposed moments and no net spin, and lies 0.49 eV below the state with no net spin from which the search began, which is part of its gain on relaxing.", "With r²SCAN, VASP also relaxed the states that are stable or nearly so in a larger supercell, of 96 atoms whose images lie 13.9 Å apart, and corrected them likewise. That changed their energies by −0.04 eV at +2, +0.02 eV at +1 and 0.00 eV at 0. In that cell they and the perfect crystal were last relaxed with four k-points in place of one, which by itself changed their energies by up to 0.04 eV. HSE06 wasn't run in that cell, and its energies at those charges are given the same changes. Any other charge takes the change of the nearest one that was repeated.", "As the Fermi level rises through the gap, the defect's charge goes from +2 to +1, then 0. (+2/+1) lies 0.24 eV above the valence-band top and 1.44 eV below the conduction-band bottom. (+1/0) lies 1.59 eV above the valence-band top and 0.08 eV below the conduction-band bottom. No negative state was found to be stable in the gap (though the crossing (0/−1) lies only 0.46 eV inside the conduction band).", "Counting from the valence-band top, the study from r²SCAN's energies, in the same gap, has (+2/+1) at 0.13 eV; (+1/0) at 1.09 eV.", "At a charge of +2, with four unpaired electrons and 84% of the atoms' spin on one Fe, it has 4 As at 2.50 Å and 6 Ga at 2.91 to 2.95 Å. At a charge of +1, with three unpaired electrons and 93% of the atoms' spin on one Fe, it has 3 Ga at 2.56 to 2.61 Å, 1 Al at 2.58 Å and 6 As at 2.75 to 2.89 Å. At a charge of 0, with two unpaired electrons and 89% of the atoms' spin on one Fe, it has 3 Ga at 2.49 Å, 1 Al at 2.51 Å and 6 As at 2.85 Å.", "In HSE06 some of the charge is in a band at a charge of +4, so that state is left out.", "The defect's own relaxation in HSE06 gained 0.00 eV at +3, 0.01 eV at +2, 0.01 eV at +1, 0.00 eV at 0, 0.00 eV at −1, 0.57 eV at −2, 0.13 eV at −3 and 0.51 eV at −4.", "At a charge of +2 the defect can capture an electron from the conduction-band bottom, which frees 1.44 eV. The atoms then rearrange, by 18.0 amu^½ Å in mass-weighted distance, and give 0.31 eV to phonons, so the emission peaks at 1.13 eV. Of that relaxation, 0.03 eV is the correction for the cell's size, mostly for the ions' polarisation beyond it. The motion and its forces are only those within the cell. An atom moves by 1.5 Å or more, even to the nearest copy of the final structure. Any error in HSE06's gap passes into these energies. So this capture's relaxation probably includes a step from one well to another, which one pair of parabolas doesn't describe, and no phonon energy, Huang–Rhys factor, barrier or width is given. This isn't the light of a transition within Fe's own d or f shells, which wasn't calculated. This hybrid's light, as it's calculated here, wasn't checked against measurement.", "Where Fe has a partly filled d or f shell, its levels are less sure, since its starting structures and spins come from semilocal functionals, and a hybrid too can misplace such a shell. That near the valence-band top, and at so high a charge, (+2/+1) may not lie in the gap at all, given the error of the correction for the cell's size."], "on DD-RSH-CAM": ["Our DFT code then relaxed the perfect cell and eleven of the defect's structures in DD-RSH-CAM, on the same lattice. The perfect cell's atoms moved by up to 0.01 Å, which gained 0.01 eV, and the defect's structures were given the same moves beforehand. The valence-band top and the gap of 1.89 eV are DD-RSH-CAM's by our DFT code for the crystal's own cell, whose atoms were relaxed likewise, but on a k-mesh and with its symmetry kept. That widened the gap by 0.01 eV. DD-RSH-CAM's share of exact exchange falls from 100% at short range to 9% at long range, which is the inverse of the crystal's electronic permittivity, and is half way between at 0.4 Å.", "A carrier is widely spread in the hybrid. Such an electron's level is less sure, and for interstitial 3d metals in Si has come out too shallow.", "At each structure's end our DFT code searched for a lower electronic state, with the net spin free. The atoms were held in that search, so it can miss a state that is lower only once they have moved. At a charge of 0 the state that counts is that search's, with four unpaired electrons, and lies 0.08 eV below the state with two unpaired electrons from which the search began, which is part of its gain on relaxing. At a charge of −2 it found a state 2.15 eV lower, with a net moment of 2.0 μB, which isn't counted, since a carrier is in a band or a wide orbital there, which gains too much by exchange with itself in so small a cell. At a charge of −3 the state that counts is that search's, with three unpaired electrons, and lies 0.20 eV below the state with one unpaired electron from which the search began, which is part of its gain on relaxing.", "At a charge of 0 the defect was also relaxed from the structure and spin that it has in HSE06, which gave no clearly lower state that it holds tightly.", "With r²SCAN, VASP also relaxed the states that are stable or nearly so in a larger supercell, of 96 atoms whose images lie 13.9 Å apart, and corrected them likewise. That changed their energies by −0.04 eV at +2, +0.02 eV at +1 and 0.00 eV at 0. In that cell they and the perfect crystal were last relaxed with four k-points in place of one, which by itself changed their energies by up to 0.04 eV. DD-RSH-CAM wasn't run in that cell, and its energies at those charges are given the same changes. Any other charge takes the change of the nearest one that was repeated.", "As the Fermi level rises through the gap, the defect's charge goes from +2 to +1, then 0. (+2/+1) lies 0.94 eV above the valence-band top and 0.95 eV below the conduction-band bottom. (+1/0) lies 1.79 eV above the valence-band top and 0.10 eV below the conduction-band bottom. No negative state was found to be stable in the gap (though the crossing (0/−1) lies only 0.23 eV inside the conduction band).", "Counting from the valence-band top, the study from r²SCAN's energies, in HSE06's gap of 1.7 eV, has (+2/+1) at 0.13 eV; (+1/0) at 1.09 eV. That puts (+2/+1) 1.54 eV and (+1/0) 0.58 eV below HSE06's conduction-band bottom.", "At a charge of +2, with four unpaired electrons and 91% of the atoms' spin on one Fe, it has 4 As at 2.53 Å and 6 Ga at 2.92 to 2.96 Å. At a charge of +1, with three unpaired electrons and 96% of the atoms' spin on one Fe, it has 3 Ga at 2.58 to 2.62 Å, 1 Al at 2.59 Å and 6 As at 2.76 to 2.88 Å. At a charge of 0, with four unpaired electrons and 77% of the atoms' spin on one Fe, it has 1 Al at 2.57 Å, 3 Ga at 2.58 to 2.64 Å and 6 As at 2.79 to 2.88 Å.", "In DD-RSH-CAM some of the charge is in a band at a charge of +4 and −4, so those are left out.", "The defect's own relaxation in DD-RSH-CAM gained 0.02 eV at +3, 0.03 eV at +2, 0.02 eV at +1, 0.23 eV at 0, 0.15 eV at −1, 0.14 eV at −2 and 0.66 eV at −3. At a charge of 0 a carrier has a wide orbital, which in so small a cell gains up to 0.17 eV too much by exchange with itself, so it may be bound that much less.", "At a charge of +2 the defect can capture an electron from the conduction-band bottom, which frees 0.95 eV. The atoms then rearrange, by 18.1 amu^½ Å in mass-weighted distance, and give 0.33 eV to phonons, so the emission peaks at 0.62 eV. Of that relaxation, 0.03 eV is the correction for the cell's size, mostly for the ions' polarisation beyond it. The motion and its forces are only those within the cell. An atom moves by 1.5 Å or more, even to the nearest copy of the final structure. Any error in DD-RSH-CAM's gap passes into these energies. So this capture's relaxation probably includes a step from one well to another, which one pair of parabolas doesn't describe, and no phonon energy, Huang–Rhys factor, barrier or width is given. This isn't the light of a transition within Fe's own d or f shells, which wasn't calculated. This hybrid's light, as it's calculated here, wasn't checked against measurement.", "Where Fe has a partly filled d or f shell, its levels are less sure, since its starting structures and spins come from semilocal functionals, and a hybrid too can misplace such a shell."]}, "run_times": ["HSE06 single point, with a search for lower states, in our DFT code, 2 runs (48 to 49 atoms): 221 to 685 s each on 8 vCPUs (AMD EPYC).", "HSE06 relaxation, with a search for lower states, in our DFT code, 13 runs (48 to 49 atoms): 96 to 4,976 s each on 8 vCPUs (AMD EPYC, Intel Xeon).", "HSE06 band edges of the host in our DFT code, 2 runs (8 atoms): 16 to 22 s each on 16 vCPUs (AMD EPYC, Intel Xeon).", "HSE06 relaxation of the host's own cell in our DFT code (8 atoms): 14 s on 8 vCPUs (AMD EPYC).", "DD-RSH-CAM single point, with a search for lower states, in our DFT code, 2 runs (48 to 49 atoms): 241 to 1,884 s each on 8 vCPUs (AMD EPYC).", "DD-RSH-CAM relaxation, with a search for lower states, in our DFT code, 13 runs (48 to 49 atoms): 134 to 12,818 s each on 8 vCPUs (AMD EPYC, Intel Xeon).", "DD-RSH-CAM band edges of the host in our DFT code, 2 runs (8 atoms): 21 to 25 s each on 16 vCPUs (AMD EPYC, Intel Xeon).", "DD-RSH-CAM relaxation of the host's own cell in our DFT code (8 atoms): 29 s on 8 vCPUs (Intel Xeon).", "HSE06 single point of a reference in our DFT code (1 atoms): 43 s on 8 vCPUs (AMD EPYC).", "r²SCAN single point, with a search for lower states, in our DFT code, 4 runs (48 to 49 atoms): 50 to 190 s each on 8 vCPUs (AMD EPYC, Intel Xeon).", "r²SCAN single point of a reference in our DFT code (1 atoms): 4 s on 8 vCPUs (AMD EPYC)."]}